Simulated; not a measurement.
{"series": "Core levels after a step on several surfaces: first HfCl₄ binds at X–H and loses Cl as HCl; and in this step H₂O replaces the grafted group's Cl with OH, releasing HCl", "what_changes": "the surface", "about": "These values are gathered from the members' own records, and the series may have further members that aren't given here. A pair of members is compared in the methods that have both. The methods disagree on it if two put it in opposite orders, each by more than any stated margin, and it's otherwise too close to tell if one is within that margin. Signs are counted likewise. A percentage is null where the mean size is within the margin. Agreement between methods doesn't show that they're right.", "quantities": [{"quantity": "Hf 4f7/2 binding energy from the clean face's vacuum level, in eV", "methods_and_checks": ["Plane-wave PAW DFT in VASP 6.6.1, as the difference of total energies with and without a core hole, corrected on a surface for the hole's periodic images. Each functional takes the same structure, which r²SCAN+rVV10 in our DFT code relaxed, mostly from a learned potential's proposal. Each element's binding energies are tied to one measured line, so the functionals' agreement on their size shows little, and it's their changes between members that test them. The runs have a frozen core, and on our test molecules r²SCAN's 2p shifts of Al, Si, P and S were on average 6 to 7% larger than all-electron PySCF's, by up to 0.6 eV, and some metals' were off by as large a share or more. A small shift whose initial- and final-state parts nearly cancel can be off by a larger one. A member with unlike atoms of an element gives the sort that its note names. Unless the quantity names an element, that atom can be of another element from one member to the next, as the one that binds comes first. Outside metals each face has its own zero, its vacuum level, so a change of binding energy between faces includes that of their potentials, and spectra wouldn't show it as it stands. Members can differ in their site and coverage, and their own records have the known errors."], "members": [{"member": "amorphous HfO₂ with 6.7 OH per nm²", "note": "4f7/2 of Hf in Cl2HHfO, bonded to O and 2 Cl, and to 2 O of the surface; its sort is unchecked against measurements", "r²SCAN": 21.27, "HSE06": 21.27, "PBEsol": 20.89}, {"member": "amorphous InGaZnO₄ with 6.9 OH per nm²", "note": "4f7/2 of Hf in Cl2HHfO, bonded to O and 2 Cl, and to 3 O of the surface; its own record has a doubt; its sort is unchecked against measurements", "r²SCAN": 21.12, "HSE06": 21.13, "PBEsol": 20.71}, {"member": "amorphous Ta₂O₅ with 4.7 OH per nm²", "note": "4f7/2 of Hf in Cl2HHfO, bonded to O and 2 Cl, and to 3 O of the surface; its own record has a doubt; its sort is unchecked against measurements", "r²SCAN": 21.7, "HSE06": 21.74, "PBEsol": 21.29}, {"member": "hydroxylated monoclinic HfO₂(-111), with 2.3 terminal OH and 2.3 bridging OH per nm²", "note": "4f7/2 of Hf in Cl2HHfO, bonded to O and 2 Cl, and to 3 O of the surface; its sort is unchecked against measurements", "r²SCAN": 21.86, "HSE06": 21.87, "PBEsol": 21.46}, {"member": "hydroxylated monoclinic HfO₂(001), with 7.6 bridging OH per nm²", "note": "4f7/2 of Hf in Cl2HHfO, bonded to O and 2 Cl, and to 3 O of the surface; its sort is unchecked against measurements", "r²SCAN": 21.89, "HSE06": 21.91, "PBEsol": 21.46}, {"member": "hydroxylated monoclinic ZrO₂(-111), with 4.5 bridging OH per nm²", "note": "4f7/2 of Hf in Cl2HHfO, bonded to O and 2 Cl, and to 3 O of the surface; its sort is unchecked against measurements", "r²SCAN": 21.02, "HSE06": 21.01, "PBEsol": 20.67}, {"member": "hydroxylated monoclinic ZrO₂(001), with 7.5 bridging OH per nm²", "note": "4f7/2 of Hf in Cl2HHfO, bonded to O and 2 Cl, and to 3 O of the surface; its own record has a doubt; its sort is unchecked against measurements", "r²SCAN": 21.76, "HSE06": 21.79, "PBEsol": 21.34}, {"member": "hydroxylated α-Al₂O₃(0001), with 15.3 bridging OH per nm²", "note": "4f7/2 of Hf in Cl2HHfO, bonded to O and 2 Cl, and to 3 O of the surface; its sort is unchecked against measurements", "r²SCAN": 20.9, "HSE06": 20.88, "PBEsol": 20.51}, {"member": "α-cristobalite SiO₂(101) with 4.9 single silanols per nm²", "note": "4f7/2 of Hf in Cl2HHfO, bonded to O and 2 Cl, and to 2 O of the surface; its sort is unchecked against measurements", "r²SCAN": 23.31, "HSE06": 23.33, "PBEsol": 22.91}], "agreement": {"margin": 0.1, "all methods": {"on_each_member's_sign": {"agree": 9, "disagree": 0}, "on_each_pair's_order": {"agree": 32, "disagree": 0, "too_close_to_tell": 4}}, "HSE06 against r²SCAN": {"on_each_member's_sign": {"agree": 9, "disagree": 0}, "on_each_pair's_order": {"agree": 32, "disagree": 0, "too_close_to_tell": 4}, "mean_difference": 0.0111, "mean_absolute_difference_as_percent_of_the_mean_size": 0.1, "mean_absolute_difference_in_changes_between_members_as_percent_of_their_mean_size": 2.9}, "PBEsol against r²SCAN": {"on_each_member's_sign": {"agree": 9, "disagree": 0}, "on_each_pair's_order": {"agree": 32, "disagree": 0, "too_close_to_tell": 4}, "mean_difference": -0.399, "mean_absolute_difference_as_percent_of_the_mean_size": 1.8, "mean_absolute_difference_in_changes_between_members_as_percent_of_their_mean_size": 3.4}}}, {"quantity": "O 1s binding energy from the clean face's vacuum level, in eV", "methods_and_checks": ["Plane-wave PAW DFT in VASP 6.6.1, as the difference of total energies with and without a core hole, corrected on a surface for the hole's periodic images. Each functional takes the same structure, which r²SCAN+rVV10 in our DFT code relaxed, mostly from a learned potential's proposal. Each element's binding energies are tied to one measured line, so the functionals' agreement on their size shows little, and it's their changes between members that test them. The runs have a frozen core, and on our test molecules r²SCAN's 2p shifts of Al, Si, P and S were on average 6 to 7% larger than all-electron PySCF's, by up to 0.6 eV, and some metals' were off by as large a share or more. A small shift whose initial- and final-state parts nearly cancel can be off by a larger one. A member with unlike atoms of an element gives the sort that its note names. Unless the quantity names an element, that atom can be of another element from one member to the next, as the one that binds comes first. Outside metals each face has its own zero, its vacuum level, so a change of binding energy between faces includes that of their potentials, and spectra wouldn't show it as it stands. Members can differ in their site and coverage, and their own records have the known errors."], "members": [{"member": "amorphous HfO₂ with 6.7 OH per nm²", "note": "1s of O in Cl2HHfO, bonded to H and Hf, and to Hf of the surface; its sort is unchecked against measurements", "r²SCAN": 536.48, "HSE06": 536.5, "PBEsol": 536.46}, {"member": "amorphous InGaZnO₄ with 6.9 OH per nm²", "note": "1s of O in Cl2HHfO, bonded to H and Hf, and to Ga of the surface; its own record has a doubt; its sort is unchecked against measurements", "r²SCAN": 535.88, "HSE06": 535.86, "PBEsol": 535.87}, {"member": "amorphous Ta₂O₅ with 4.7 OH per nm²", "note": "1s of O in Cl2HHfO, bonded to H and Hf; its own record has a doubt; its sort is unchecked against measurements", "r²SCAN": 536.16, "HSE06": 536.15, "PBEsol": 536.18}, {"member": "hydroxylated monoclinic HfO₂(-111), with 2.3 terminal OH and 2.3 bridging OH per nm²", "note": "1s of O in Cl2HHfO, bonded to H and Hf, and to Hf of the surface; its sort is unchecked against measurements", "r²SCAN": 536.9, "HSE06": 536.91, "PBEsol": 536.9}, {"member": "hydroxylated monoclinic HfO₂(001), with 7.6 bridging OH per nm²", "note": "1s of O in Cl2HHfO, bonded to H and Hf, and to Hf of the surface; its sort is unchecked against measurements", "r²SCAN": 537.23, "HSE06": 537.25, "PBEsol": 537.2}, {"member": "hydroxylated monoclinic ZrO₂(-111), with 4.5 bridging OH per nm²", "note": "1s of O in Cl2HHfO, bonded to H and Hf, and to Zr of the surface; its sort is unchecked against measurements", "r²SCAN": 535.95, "HSE06": 535.95, "PBEsol": 536.0}, {"member": "hydroxylated monoclinic ZrO₂(001), with 7.5 bridging OH per nm²", "note": "1s of O in Cl2HHfO, bonded to H and Hf, and to Zr of the surface; its own record has a doubt; its sort is unchecked against measurements", "r²SCAN": 537.02, "HSE06": 537.05, "PBEsol": 536.99}, {"member": "hydroxylated α-Al₂O₃(0001), with 15.3 bridging OH per nm²", "note": "1s of O in Cl2HHfO, bonded to H and Hf; its sort is unchecked against measurements", "r²SCAN": 535.8, "HSE06": 535.75, "PBEsol": 535.83}, {"member": "α-cristobalite SiO₂(101) with 4.9 single silanols per nm²", "note": "1s of O in Cl2HHfO, bonded to H and Hf; its sort is unchecked against measurements", "r²SCAN": 538.05, "HSE06": 538.04, "PBEsol": 538.07}], "agreement": {"margin": 0.1, "all methods": {"on_each_member's_sign": {"agree": 9, "disagree": 0}, "on_each_pair's_order": {"agree": 33, "disagree": 0, "too_close_to_tell": 3}}, "HSE06 against r²SCAN": {"on_each_member's_sign": {"agree": 9, "disagree": 0}, "on_each_pair's_order": {"agree": 34, "disagree": 0, "too_close_to_tell": 2}, "mean_difference": -0.00111, "mean_absolute_difference_as_percent_of_the_mean_size": 0.0, "mean_absolute_difference_in_changes_between_members_as_percent_of_their_mean_size": 3.3}, "PBEsol against r²SCAN": {"on_each_member's_sign": {"agree": 9, "disagree": 0}, "on_each_pair's_order": {"agree": 33, "disagree": 0, "too_close_to_tell": 3}, "mean_difference": 0.00333, "mean_absolute_difference_as_percent_of_the_mean_size": 0.0, "mean_absolute_difference_in_changes_between_members_as_percent_of_their_mean_size": 3.8}}}, {"quantity": "Cl 2p3/2 binding energy from the clean face's vacuum level, in eV", "methods_and_checks": ["Plane-wave PAW DFT in VASP 6.6.1, as the difference of total energies with and without a core hole, corrected on a surface for the hole's periodic images. Each functional takes the same structure, which r²SCAN+rVV10 in our DFT code relaxed, mostly from a learned potential's proposal. Each element's binding energies are tied to one measured line, so the functionals' agreement on their size shows little, and it's their changes between members that test them. The runs have a frozen core, and on our test molecules r²SCAN's 2p shifts of Al, Si, P and S were on average 6 to 7% larger than all-electron PySCF's, by up to 0.6 eV, and some metals' were off by as large a share or more. A small shift whose initial- and final-state parts nearly cancel can be off by a larger one. A member with unlike atoms of an element gives the sort that its note names. Unless the quantity names an element, that atom can be of another element from one member to the next, as the one that binds comes first. Outside metals each face has its own zero, its vacuum level, so a change of binding energy between faces includes that of their potentials, and spectra wouldn't show it as it stands. Members can differ in their site and coverage, and their own records have the known errors."], "members": [{"member": "amorphous HfO₂ with 6.7 OH per nm²", "note": "2p3/2 of Cl in Cl2HHfO, bonded to Hf; its sort is unchecked against measurements", "r²SCAN": 203.31, "HSE06": 203.35, "PBEsol": 203.32}, {"member": "amorphous InGaZnO₄ with 6.9 OH per nm²", "note": "2p3/2 of Cl in Cl2HHfO, bonded to Hf; its own record has a doubt; its sort is unchecked against measurements", "r²SCAN": 202.56, "HSE06": 202.57, "PBEsol": 202.57}, {"member": "amorphous Ta₂O₅ with 4.7 OH per nm²", "note": "2p3/2 of Cl in Cl2HHfO, bonded to Hf; its own record has a doubt; its sort is unchecked against measurements", "r²SCAN": 203.07, "HSE06": 203.09, "PBEsol": 203.1}, {"member": "hydroxylated monoclinic HfO₂(-111), with 2.3 terminal OH and 2.3 bridging OH per nm²", "note": "2p3/2 of Cl in Cl2HHfO, bonded to Hf, and to Hf of the surface; its sort is unchecked against measurements", "r²SCAN": 203.67, "HSE06": 203.68, "PBEsol": 203.69}, {"member": "hydroxylated monoclinic HfO₂(001), with 7.6 bridging OH per nm²", "note": "2p3/2 of Cl in Cl2HHfO, bonded to Hf; its sort is unchecked against measurements", "r²SCAN": 203.4, "HSE06": 203.42, "PBEsol": 203.41}, {"member": "hydroxylated monoclinic ZrO₂(-111), with 4.5 bridging OH per nm²", "note": "2p3/2 of Cl in Cl2HHfO, bonded to Hf, and to Zr of the surface; its sort is unchecked against measurements", "r²SCAN": 203.54, "HSE06": 203.55, "PBEsol": 203.57}, {"member": "hydroxylated monoclinic ZrO₂(001), with 7.5 bridging OH per nm²", "note": "2p3/2 of Cl in Cl2HHfO, bonded to Hf; its own record has a doubt; its sort is unchecked against measurements", "r²SCAN": 203.26, "HSE06": 203.29, "PBEsol": 203.26}, {"member": "hydroxylated α-Al₂O₃(0001), with 15.3 bridging OH per nm²", "note": "2p3/2 of Cl in Cl2HHfO, bonded to Hf; the mean of 1 at 202.56 and 1 at 203.04 in r²SCAN; its sort is unchecked against measurements", "r²SCAN": 202.8, "HSE06": 202.79, "PBEsol": 202.84}, {"member": "α-cristobalite SiO₂(101) with 4.9 single silanols per nm²", "note": "2p3/2 of Cl in Cl2HHfO, bonded to Hf; its sort is unchecked against measurements", "r²SCAN": 204.92, "HSE06": 204.95, "PBEsol": 204.95}], "agreement": {"margin": 0.1, "all methods": {"on_each_member's_sign": {"agree": 9, "disagree": 0}, "on_each_pair's_order": {"agree": 34, "disagree": 0, "too_close_to_tell": 2}}, "HSE06 against r²SCAN": {"on_each_member's_sign": {"agree": 9, "disagree": 0}, "on_each_pair's_order": {"agree": 34, "disagree": 0, "too_close_to_tell": 2}, "mean_difference": 0.0178, "mean_absolute_difference_as_percent_of_the_mean_size": 0.0, "mean_absolute_difference_in_changes_between_members_as_percent_of_their_mean_size": 2.4}, "PBEsol against r²SCAN": {"on_each_member's_sign": {"agree": 9, "disagree": 0}, "on_each_pair's_order": {"agree": 34, "disagree": 0, "too_close_to_tell": 2}, "mean_difference": 0.02, "mean_absolute_difference_as_percent_of_the_mean_size": 0.0, "mean_absolute_difference_in_changes_between_members_as_percent_of_their_mean_size": 2.1}}}, {"quantity": "shift from the substrate's own line, of a surface atom that the species has changed, in eV", "methods_and_checks": ["Plane-wave PAW DFT in VASP 6.6.1, as the difference of total energies with and without a core hole, corrected on a surface for the hole's periodic images. Each functional takes the same structure, which r²SCAN+rVV10 in our DFT code relaxed, mostly from a learned potential's proposal. Each element's binding energies are tied to one measured line, so the functionals' agreement on their size shows little, and it's their changes between members that test them. The runs have a frozen core, and on our test molecules r²SCAN's 2p shifts of Al, Si, P and S were on average 6 to 7% larger than all-electron PySCF's, by up to 0.6 eV, and some metals' were off by as large a share or more. A small shift whose initial- and final-state parts nearly cancel can be off by a larger one. A member with unlike atoms of an element gives the sort that its note names. Unless the quantity names an element, that atom can be of another element from one member to the next, as the one that binds comes first. Outside metals each face has its own zero, its vacuum level, so a change of binding energy between faces includes that of their potentials, and spectra wouldn't show it as it stands. Members can differ in their site and coverage, and their own records have the known errors."], "members": [{"member": "amorphous HfO₂ with 6.7 OH per nm²", "note": "1s of surface O bonded to Hf, and to Hf of the species; its sort is unchecked against measurements", "r²SCAN": 0.33, "HSE06": 0.32, "PBEsol": 0.28}, {"member": "amorphous InGaZnO₄ with 6.9 OH per nm²", "note": "1s of surface O bonded to H and In, and to Hf of the species; its own record has a doubt; its sort is unchecked against measurements", "r²SCAN": 1.95, "HSE06": 1.98, "PBEsol": 1.8}, {"member": "amorphous Ta₂O₅ with 4.7 OH per nm²", "note": "1s of surface O bonded to 2 Ta, and to Hf of the species; its own record has a doubt; its sort is unchecked against measurements", "r²SCAN": 0.08, "HSE06": 0.06, "PBEsol": 0.04}, {"member": "hydroxylated monoclinic HfO₂(-111), with 2.3 terminal OH and 2.3 bridging OH per nm²", "note": "1s of surface O bonded to H and Hf, and to Hf of the species; its sort is unchecked against measurements", "r²SCAN": 2.01, "HSE06": 2.03, "PBEsol": 1.85}, {"member": "hydroxylated monoclinic HfO₂(001), with 7.6 bridging OH per nm²", "note": "1s of surface O bonded to 2 Hf, and to Hf of the species; its sort is unchecked against measurements", "r²SCAN": -0.19, "HSE06": -0.19, "PBEsol": -0.2}, {"member": "hydroxylated monoclinic ZrO₂(-111), with 4.5 bridging OH per nm²", "note": "1s of surface O bonded to 3 Zr, and to Hf of the species; its sort is unchecked against measurements", "r²SCAN": -0.18, "HSE06": -0.13, "PBEsol": -0.16}, {"member": "hydroxylated monoclinic ZrO₂(001), with 7.5 bridging OH per nm²", "note": "1s of surface O bonded to 2 Zr, and to Hf of the species; its own record has a doubt; its sort is unchecked against measurements", "r²SCAN": -0.14, "HSE06": -0.14, "PBEsol": -0.14}, {"member": "hydroxylated α-Al₂O₃(0001), with 15.3 bridging OH per nm²", "note": "1s of surface O bonded to 2 Al, and to Hf of the species; its sort is unchecked against measurements", "r²SCAN": -0.13, "HSE06": -0.1, "PBEsol": -0.1}, {"member": "α-cristobalite SiO₂(101) with 4.9 single silanols per nm²", "note": "1s of surface O bonded to Si, and to Hf of the species; its sort is unchecked against measurements", "r²SCAN": -0.55, "HSE06": -0.54, "PBEsol": -0.5}], "agreement": {"margin": 0.1, "all methods": {"on_each_member's_sign": {"agree": 7, "disagree": 0, "too_close_to_tell": 2}, "on_each_pair's_order": {"agree": 29, "disagree": 0, "too_close_to_tell": 7}}, "HSE06 against r²SCAN": {"on_each_member's_sign": {"agree": 7, "disagree": 0, "too_close_to_tell": 2}, "on_each_pair's_order": {"agree": 29, "disagree": 0, "too_close_to_tell": 7}, "mean_difference": 0.0122, "mean_absolute_difference_as_percent_of_the_mean_size": 3.1, "mean_absolute_difference_in_changes_between_members_as_percent_of_their_mean_size": 2.7}, "PBEsol against r²SCAN": {"on_each_member's_sign": {"agree": 7, "disagree": 0, "too_close_to_tell": 2}, "on_each_pair's_order": {"agree": 29, "disagree": 0, "too_close_to_tell": 7}, "mean_difference": -0.0344, "mean_absolute_difference_as_percent_of_the_mean_size": 9.2, "mean_absolute_difference_in_changes_between_members_as_percent_of_their_mean_size": 8.7}}}]}